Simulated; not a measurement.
{"formula": "LaPt2Ge2", "space_group": "P4/nmm", "property": "surface energy and work function", "of": {"face": "(1 0 1)", "termination": "half a plane of La, with PtGe at 0.99 Å beneath it as cut"}, "method": {"name": "r²SCAN on a slab", "program": "dft", "known_error": "In our r²SCAN tests, work functions were 0.2 eV too low on average and up to 0.7 (37 faces of 16 crystals), and five elements' mean surface energies within 21% of measurement; compounds' are untested."}, "notes": ["The surface stress is rough: in our test on one face of a metal, it went from 0.8 to 1.9 N/m with the mesh and the thickness.", "The cut leaves half of one plane on each side, and a face that ends in a whole plane can have very different values.", "The slab is bare and stoichiometric. A learned potential (PET-OMat) chose its cut and starting positions, from which r²SCAN relaxed it, with its middle held. A reconstruction may have been missed, and no other thickness was tried.", "The values leave out spin–orbit coupling.", "The remaining notes are on the crystal's structure and ground state.", "A real form can lie above another if it is made at high pressure or temperature. DFT can also misrank two forms, as r²SCAN puts rutile above anatase, and hcp Co above bcc."], "caution": "The crystal's structure or ground state is in some doubt; see the notes after the results.", "structure": {"origin_choice": 2, "cell": {"a": 4.424, "c": 9.946}, "sites": [["La", "2c", 0.25, 0.25, 0.2547], ["Pt", "2a", 0.75, 0.25, 0], ["Pt", "2c", 0.25, 0.25, 0.6208], ["Ge", "2b", 0.75, 0.25, 0.5], ["Ge", "2c", 0.25, 0.25, 0.8719]], "relaxed_in": "r²SCAN", "starting_structure": "a calculated one from the Materials Project", "slab": {"atoms": 30, "thickness_A": 12.1, "surface_cell": {"a": 4.42, "b": 10.89, "gamma": 90.0}}}, "values": {"surface_energy_J_per_m2": 1.19, "work_function_eV": 3.1, "tensile_surface_stress_averaged_over_directions_N_per_m": 1.1, "outer_atoms_move_out_from_slab_middle_A": {"La": -0.31}}, "ground_state": {"method": "r²SCAN", "program": "dft", "energy_above_hull_meV_per_atom": 12, "magnetic_order": "none"}, "notes_on_the_results": {"notes": ["The cut breaks 20.8 La–Pt (3.36 Å), 12.5 La–Ge (3.29 to 3.37 Å), 8.3 Pt–Ge (2.52 to 2.55 Å) and 4.2 Pt–Pt (3.13 Å) bonds per nm², for the two new faces together.", "Another cut of this face gives 1.23 J/m², as the mean of its two sides.", "The remaining notes are on the crystal's structure and ground state.", "The crystal lies 12 meV per atom above another structure of this formula, one from the Materials Project in space group P2_1/c."]}, "run_times": {"this_property": ["The learned potential PET-OMat, first guess at the structure, which DFT may not use (10 atoms): 9 s on 4 vCPUs (AMD EPYC).", "The learned potential PET-OMat, screening and relaxations of candidate slabs, 4 runs (at most 112 atoms): from 29 s (1 face) to 3.9 min (13 faces) on 16 vCPUs (AMD EPYC), summing to 6.5 min.", "r²SCAN relaxation in a fixed cell, 4 runs (cell with vacuum): from 25 s (20 atoms, 81 k-points, 4 steps) to 78 s (30 atoms, 36 k-points, 6 steps) on 16 vCPUs (AMD EPYC), summing to 3.3 min.", "r²SCAN single point, 7 runs: from 13 s (10 atoms, 1,183 k-points) to 56 s (30 atoms, 78 k-points, cell with vacuum) on 16 vCPUs (AMD EPYC), summing to 3.9 min.", "Together these used 3.7 vCPU-hours.", "These runs were for 4 cuts of its faces together."]}}